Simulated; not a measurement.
{"formula": "CsI2Br", "space_group": "Pnma", "property": "band gap under pressure", "method": {"name": "r²SCAN+rVV10, from cells of slightly less and more volume with the shape and atoms relaxed, at 0 K", "program": "dft", "known_error": "In our tests of r²SCAN on nine mostly stiff crystals without moments, the gap's dE/d ln V was on average 1.0 eV from the measured one and its dE/dP 7 meV per GPa, though a soft crystal's error per GPa can be many times that."}, "notes": ["The slopes leave out spin–orbit coupling, which can change them.", "The remaining notes are on the crystal's structure and ground state.", "The gap of a halide in r²SCAN+rVV10 is typically 25 to 35% too narrow, by our tests.", "With spin–orbit coupling a gap in r²SCAN+rVV10 is usually too narrow, so it needn't be nearer the real one than the gap without."], "caution": "Some of these results are doubtful; see the notes after them.", "structure": {"cell": {"a": 10.803, "b": 6.544, "c": 9.627}, "sites": [["Cs", "4c", 0.1642, 0.25, 0.0456], ["I", "4c", 0.1277, 0.25, 0.5476], ["I", "4c", 0.4254, 0.25, 0.7653], ["Br", "4c", 0.3365, 0.25, 0.3632]], "relaxed_in": "r²SCAN+rVV10", "starting_structure": "a calculated one from the Materials Project"}, "values": {"gap_slope_with_pressure_meV_per_GPa": -29.2, "gap_slope_with_log_volume_eV": 0.35, "least_direct_gap_slope_with_log_volume_eV": 0.34, "hydrostatic_bulk_modulus_GPa": 11.9}, "ground_state": {"method": "r²SCAN+rVV10", "program": "dft", "energy_above_hull_meV_per_atom": 0, "band_gap_eV": 2.17, "band_gap_with_spin_orbit_eV": 1.99, "magnetic_order": "none"}, "notes_on_the_results": {"notes": ["With 2% less and more volume (steps of 0.02 in ln V), and the shape and atoms relaxed, the pressure changes by +0.25 and −0.23 GPa, which is a bulk modulus of 11.9 GPa. Each 1% of volume changes a by 0.25%, b by 0.40% and c by 0.35%.", "The r²SCAN+rVV10 gap changes by −7 meV when squeezed and by +7 meV when stretched, so dE/d ln V is 0.35 eV and dE/dP is −29.2 meV per GPa.", "The least direct gap changes by −7 meV when squeezed and by +7 meV when stretched, so its dE/d ln V is 0.34 eV and its dE/dP is −28.8 meV per GPa.", "A slope of under 1 eV in the volume is within the method's error, so even its sign is unsure."]}, "run_times": {"this_property": ["r²SCAN+rVV10 relaxation in a fixed cell, 6 runs (16 atoms, 60 k-points): from 13 s (1 step) to 32 s (5 steps) on 16 vCPUs (AMD EPYC), summing to 2.1 min.", "r²SCAN+rVV10 single point with band energies, 3 runs (16 atoms, 16 k-points, bands at 70 k-points): 21 to 24 s each on 16 vCPUs (AMD EPYC), summing to 68 s.", "Together these used 52 vCPU-minutes."]}}